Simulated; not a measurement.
{"formula": "Sr2PaNpS6", "space_group": "P2_1/c", "property": "magnetic ground state among collinear orders", "method": {"name": "r²SCAN+rVV10", "program": "dft", "known_error": "On compounds of Ce, Yb and the actinides in our tests, it told rightly whether a magnet has a net moment or is an antiferromagnet in 29 of 41, and gave moments to 30 of 43 that have no magnetic order."}, "notes": ["The moments are spins alone, and a site's is that within a sphere whose radius is about 0.4 of its atom's shortest bond.", "The values with spin–orbit coupling rest on a further run, with no atom moved and the spins started along c. All the others leave it out. A small change in an actinide's spin doesn't show that the coupling matters little.", "Few compounds of Pa have been made, so a missing competing phase is likelier than usual.", "A partly filled 5f shell has several states in r²SCAN, and a calculation can end in one that is up to 0.1 eV per atom above the lowest, with another gap and another ranking of the magnetic orders.", "The moments on neptunium are the spins alone, without the orbital moment, which opposes the spin and is usually as large or larger. The real moments on neptunium, and their order, may be quite different, or they may vanish.", "r²SCAN puts the filled 5f levels of neptunium too high and the empty ones too low, so the real gap may be much wider than r²SCAN's.", "The ground state's two gaps alone don't show whether spin–orbit coupling has inverted the bands.", "With spin–orbit coupling a gap in r²SCAN+rVV10 is usually too narrow, unless the bands are inverted, so it needn't be nearer the real one than the gap without."], "caution": "Some of these results are doubtful; see the notes after them.", "values": {"magnetic_order": "ferromagnetic", "kind_of_order_is_decided_in_this_method": false, "net_moment_μB_per_formula_unit": 4.0, "magnetisation_T": 0.18, "site_moments_μB": {"Pa": 0.11, "Np": 3.58}, "with_spin_orbit": {"sizes_of_spin_moments_μB": {"Np": 3.41}, "net_spin_moment_μB_per_formula_unit": 3.84}, "without_it_on_the_same_k_points": {"sizes_of_spin_moments_μB": {"Np": 3.58}, "net_spin_moment_μB_per_formula_unit": 4.0}, "list_of_orders": [{"order": "spins opposed in all of the Np–Np pairs at 6.94 Å and all at 7.20 Å", "energy_meV_per_magnetic_atom": -20}, {"order": "spins opposed in all of the Np–Np pairs at 6.94 Å and none at 7.20 Å", "energy_meV_per_magnetic_atom": -20}, {"order": "spins opposed in none of the Np–Np pairs at 6.94 Å and half at 7.20 Å", "energy_meV_per_magnetic_atom": -19.6}, {"order": "spins opposed in all of the Np–Np pairs at 6.94 Å and half at 7.20 Å", "energy_meV_per_magnetic_atom": -18.3}, {"order": "parallel spins", "energy_meV_per_magnetic_atom": 0}]}, "structure": {"cell": {"a": 6.943, "b": 7.504, "c": 12.284, "beta": 124.12}, "sites": [["Sr", "4e", 0.2803, 0.0821, 0.7524], ["Pa", "2a", 0, 0, 0], ["Np", "2d", 0.5, 0, 0.5], ["S", "4e", 0.1209, 0.0449, 0.2437], ["S", "4e", 0.2467, 0.7006, 0.0673], ["S", "4e", 0.3679, 0.1859, 0.0599]], "relaxed_in": "r²SCAN+rVV10", "starting_structure": "a calculated one from the Alexandria database"}, "ground_state": {"method": "r²SCAN+rVV10", "program": "dft", "energy_above_hull_meV_per_atom": 5}, "notes_on_the_results": {"notes": ["By their coarse meshes of k-points, the list's energies can be several meV off.", "The magnetic order is undecided, since the states that were compared may fill their orbitals differently. The values are for the one that ends lowest.", "This is the lowest state found from six collinear starts. The list's distances and energies, per Np, are from rougher runs with fewer k-points, on the structure relaxed from parallel spins. With the two compared states relaxed and with the full k-points, the best other state lies 2.2 meV per Np higher. The list leaves out further states, from +1.6 up.", "The rougher runs and the final ones disagree by far more than their k-points explain, so they probably reached different fillings of the orbitals. So the differences from parallel spins in the list aren't couplings of the spins, and the order is in doubt."]}}